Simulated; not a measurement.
{"formula": "CdZnSe2", "space_group": "P-4m2", "property": "electronic permittivity and Born charges", "method": {"name": "HSE06 perturbation theory, with the ions held, on the structure from r²SCAN+rVV10", "program": "dft", "known_error": "In our tests of HSE06 on 19 crystals without moments, the electronic permittivity was typically 2% from the measured one, and at worst 35% too low."}, "notes": ["Those differ slightly, which adds to the error of any difference between the runs, and can by itself fail a check.", "The indices and the reflectance, at normal incidence, hold well below the gap and above the vibrations, and the polarisability is by Clausius and Mossotti's relation. A single permittivity is a mean over directions, and the single index and the reflectance follow from the mean electronic permittivity. The principal indices are listed lowest first, and the birefringence is their spread.", "Tensors have x along a and y in the plane of a and b, and a Born tensor is that of the atom at its site's listed position, with a row for each direction of the field.", "The structure's stability wasn't tested in HSE06.", "The remaining notes are on the crystal's structure and ground state.", "The gap in r²SCAN+rVV10 is typically 20 to 30% too narrow, by our tests."], "caution": "Some of these results are doubtful; see the notes after them.", "values": {"electronic_permittivity": 6.09, "refractive_index": 2.47, "principal_refractive_indices": [2.464, 2.464, 2.478], "birefringence": 0.014, "reflectance_below_the_gap": 0.179, "electronic_polarisability_Å3_per_formula_unit": 15.2, "electronic_permittivity_tensor": [[6.07, 0, 0], [0, 6.07, 0], [0, 0, 6.14]], "born_charges_e": [{"site": "Cd", "mean": 2.19, "tensor": [[2.09, 0, 0], [0, 2.09, 0], [0, 0, 2.38]]}, {"site": "Zn", "mean": 2.09, "tensor": [[2.18, 0, 0], [0, 2.18, 0], [0, 0, 1.9]]}, {"site": "Se", "mean": -2.14, "tensor": [[-2.26, 0, 0], [0, -2.02, 0], [0, 0, -2.14]]}]}, "structure": {"cell": {"a": 4.125, "c": 5.939}, "sites": [["Cd", "1a", 0, 0, 0], ["Zn", "1c", 0.5, 0.5, 0.5], ["Se", "2g", 0, 0.5, 0.2739]], "relaxed_in": "r²SCAN+rVV10", "starting_structure": "a calculated one from the Materials Project"}, "ground_state": {"method": "r²SCAN+rVV10", "program": "dft", "energy_above_hull_meV_per_atom": 14, "magnetic_order": "none"}, "notes_on_the_results": {"notes": ["The field's k-mesh was a little too coarse. So HSE06's response is corrected by two thirds of the change that r²SCAN shows from that mesh to a converged one, since HSE06's electronic permittivity changed by about that share in our tests. Uncorrected, the mean electronic permittivity is 5.91.", "Where the gap without exact exchange is narrow or closed, as it is here, HSE06's electronic permittivity can be far off.", "The remaining notes are on the crystal's structure and ground state.", "Another structure of this formula, one built by analogy in space group I-42d, lies 10 meV per atom below the crystal."]}, "run_times": {"this_property": ["HSE06 single point (4 atoms, 72 k-points): 9 s on 16 vCPUs (AMD EPYC).", "HSE06 DFPT permittivity and Born charges with their ground state (4 atoms, 72 k-points): 2.5 min on 16 vCPUs (AMD EPYC).", "r²SCAN DFPT permittivity and Born charges with their ground state (4 atoms, 72 k-points): 36 s on 4 vCPUs (AMD EPYC).", "r²SCAN DFPT permittivity and Born charges with their ground state (4 atoms, 216 k-points, 1,000-point k-mesh for the density and further k-points of its own for the field's response): 58 s on 4 vCPUs (AMD EPYC).", "Together these used 48 vCPU-minutes."]}}